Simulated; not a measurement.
{"series": "HI* + F* → HF* + I*, on the clean faces of conductors", "what_changes": "the face", "about": "These values are gathered from the members' own records, and the series may have further members that aren't given here. A pair of members is compared in the methods that have both. The methods disagree on it if two put it in opposite orders, each by more than any stated margin, and it's otherwise too close to tell if one is within that margin. Signs are counted likewise. A percentage is null where the mean size is within the margin. Agreement between methods doesn't show that they're right.", "quantities": [{"quantity": "the reaction's energy, in eV", "methods_and_checks": ["Plane-wave PAW DFT. rev-vdW-DF2 made the structures and vibrations, from starts that learned potentials proposed, and r²SCAN+rVV10, optB88-vdW and RPBE are single points on those structures. optB88-vdW is close kin to rev-vdW-DF2, so their agreement shows little, and RPBE has no dispersion, so it binds large fragments too weakly. A star marks what is adsorbed. Each fragment is alone in its cell on a clean face, where a film that grows is crowded and rough. Energies are electronic, with no zero-point energy unless they say so. Against 9 binding energies of H, O and small molecules on Ru, Rh and Ir, derived from measurements, the mean absolute error was 0.33 eV (29% of the mean size) in rev-vdW-DF2, 0.49 (43%) in r²SCAN+rVV10, 0.33 (29%) in optB88-vdW and 0.29 (25%) in RPBE. In rev-vdW-DF2, all of them were too strong. RPBE's error is mostly that of NH₃ and two alkanes, which it binds too weakly or not at all. In rev-vdW-DF2, 7 differences between them of over 0.2 eV (0.61 on average) were 25% off, and 100% had the right sign. So rev-vdW-DF2 missed our pass mark (0.2 eV and 25%, with differences under 50% off and 85% right in sign). Trends between faces are barely tested. No measured case had a halogen, a precursor or a large ligand, or was on Mo or a compound."], "members": [{"member": "Mo(110)", "rev-vdW-DF2": -0.76, "r²SCAN+rVV10": -0.79, "optB88-vdW": -0.7, "RPBE": -0.91}, {"member": "Rh(111)", "rev-vdW-DF2": -1.82, "r²SCAN+rVV10": -1.8, "optB88-vdW": -1.73, "RPBE": -1.96}, {"member": "Ru(0001)", "rev-vdW-DF2": -1.63, "r²SCAN+rVV10": -1.69, "optB88-vdW": -1.54, "RPBE": -1.67}, {"member": "W(110)", "rev-vdW-DF2": -0.78, "r²SCAN+rVV10": -0.85, "optB88-vdW": -0.73, "RPBE": -0.9}], "agreement": {"margin": 0.05, "all methods but RPBE": {"on_each_member's_sign": {"agree": 4, "disagree": 0}, "on_each_pair's_order": {"agree": 5, "disagree": 0, "too_close_to_tell": 1}}, "all methods": {"on_each_member's_sign": {"agree": 4, "disagree": 0}, "on_each_pair's_order": {"agree": 5, "disagree": 0, "too_close_to_tell": 1}}, "r²SCAN+rVV10 against rev-vdW-DF2": {"on_each_member's_sign": {"agree": 4, "disagree": 0}, "on_each_pair's_order": {"agree": 5, "disagree": 0, "too_close_to_tell": 1}, "mean_difference": -0.035, "mean_absolute_difference_as_percent_of_the_mean_size": 3.6, "mean_absolute_difference_in_changes_between_members_as_percent_of_their_mean_size": 7.4}, "optB88-vdW against rev-vdW-DF2": {"on_each_member's_sign": {"agree": 4, "disagree": 0}, "on_each_pair's_order": {"agree": 5, "disagree": 0, "too_close_to_tell": 1}, "mean_difference": 0.0725, "mean_absolute_difference_as_percent_of_the_mean_size": 5.8, "mean_absolute_difference_in_changes_between_members_as_percent_of_their_mean_size": 3.7}, "RPBE against rev-vdW-DF2": {"on_each_member's_sign": {"agree": 4, "disagree": 0}, "on_each_pair's_order": {"agree": 5, "disagree": 0, "too_close_to_tell": 1}, "mean_difference": -0.112, "mean_absolute_difference_as_percent_of_the_mean_size": 9.0, "mean_absolute_difference_in_changes_between_members_as_percent_of_their_mean_size": 8.7}}}, {"quantity": "the barrier, as the rise from the reactants to the highest of them, the top and the products, in eV", "methods_and_checks": ["Plane-wave PAW DFT. rev-vdW-DF2 made the structures and vibrations, from starts that learned potentials proposed, and r²SCAN+rVV10, optB88-vdW and RPBE are single points on those structures. optB88-vdW is close kin to rev-vdW-DF2, so their agreement shows little, and RPBE has no dispersion, so it binds large fragments too weakly. A star marks what is adsorbed. Each fragment is alone in its cell on a clean face, where a film that grows is crowded and rough. Energies are electronic, with no zero-point energy unless they say so. Against 15 barriers of small molecules on Ru, Rh, Ir and NiAl, derived from measurements (three are those of functionals that match molecular beams, one of them RPBE), the mean absolute error was 0.41 eV (46% of the mean size) in rev-vdW-DF2, 0.50 (55%) in r²SCAN+rVV10, 0.35 (39%) in optB88-vdW and 0.16 (18%) in RPBE. On average rev-vdW-DF2 put the 7 from the gas 0.56 eV (77%) too low, the 5 splittings on the surface 0.29 eV (31%) too low and the 3 recombinations 0.28 eV (22%) too high. In rev-vdW-DF2, 29 differences between them of over 0.2 eV (0.87 on average) were 58% off, and 86% had the right sign. So rev-vdW-DF2 missed our pass mark (0.2 eV and 25%, with differences under 50% off and 85% right in sign). RPBE met it. Trends between faces are barely tested. No measured case had a halogen, a precursor or a large ligand, or was on Mo or a silicide."], "members": [{"member": "Mo(110)", "rev-vdW-DF2": 0.04, "r²SCAN+rVV10": 0.07, "optB88-vdW": 0.05, "RPBE": 0.06}, {"member": "Rh(111)", "note": "On the lowest proposed path DFT found no saddle, and its start relaxed straight to the products.", "rev-vdW-DF2": 0.0, "r²SCAN+rVV10": 0.0, "optB88-vdW": 0.0, "RPBE": 0.0}, {"member": "Ru(0001)", "note": "The minimum just before the top, with the reactants side by side, lies 0.19 eV below them apart, so the barrier from there is that much higher.", "rev-vdW-DF2": 0.0, "r²SCAN+rVV10": 0.0, "optB88-vdW": 0.0, "RPBE": 0.0}, {"member": "W(110)", "rev-vdW-DF2": 0.09, "r²SCAN+rVV10": 0.08, "optB88-vdW": 0.09, "RPBE": 0.14}], "agreement": {"margin": 0.05, "all methods but RPBE": {"on_each_member's_sign": {"agree": 1, "disagree": 0, "too_close_to_tell": 3}, "on_each_pair's_order": {"agree": 2, "disagree": 0, "too_close_to_tell": 4}}, "all methods": {"on_each_member's_sign": {"agree": 1, "disagree": 0, "too_close_to_tell": 3}, "on_each_pair's_order": {"agree": 2, "disagree": 0, "too_close_to_tell": 4}}, "r²SCAN+rVV10 against rev-vdW-DF2": {"on_each_member's_sign": {"agree": 1, "disagree": 0, "too_close_to_tell": 3}, "on_each_pair's_order": {"agree": 2, "disagree": 0, "too_close_to_tell": 4}, "mean_difference": 0.005, "mean_absolute_difference_as_percent_of_the_mean_size": null, "mean_absolute_difference_in_changes_between_members_as_percent_of_their_mean_size": 38.7}, "optB88-vdW against rev-vdW-DF2": {"on_each_member's_sign": {"agree": 1, "disagree": 0, "too_close_to_tell": 3}, "on_each_pair's_order": {"agree": 2, "disagree": 0, "too_close_to_tell": 4}, "mean_difference": 0.0025, "mean_absolute_difference_as_percent_of_the_mean_size": null, "mean_absolute_difference_in_changes_between_members_as_percent_of_their_mean_size": 9.7}, "RPBE against rev-vdW-DF2": {"on_each_member's_sign": {"agree": 1, "disagree": 0, "too_close_to_tell": 3}, "on_each_pair's_order": {"agree": 2, "disagree": 0, "too_close_to_tell": 4}, "mean_difference": 0.0175, "mean_absolute_difference_as_percent_of_the_mean_size": null, "mean_absolute_difference_in_changes_between_members_as_percent_of_their_mean_size": 54.8}}}]}